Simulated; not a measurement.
{"formula": "HgIn2Se4", "space_group": "I-4", "property": "relaxed structure and ground state", "method": {"name": "rev-vdW-DF2", "program": "VASP 6.6.1", "in_general": "The crystal is relaxed with density functional theory in VASP, a plane-wave PAW code, using rev-vdW-DF2, a nonlocal van der Waals functional, with spin. DFT starts from a learned potential's guess (PET-MAD or PET-OMat) where that lies near the starting structure, and from the starting structure too where the guess goes far. A few collinear magnetic orders are tried wherever a moment survives, and the relaxation keeps the starting symmetry unless such an order lowers it. All this is at 0 K, for perfectly ordered crystals, without zero-point energy, spin–orbit coupling or a Hubbard U. VASP gives the energies, forces and stresses, and our own optimiser moves the atoms and the cell, with the stress corrected for the finite cutoff."}, "values": {"volume_Å3_per_atom": 29.0, "density_g_per_cm3": 6.1, "formation_energy_eV_per_atom": -0.423, "band_gap_eV": 0.44, "least_direct_gap_eV": 0.44, "magnetic_order": "none"}, "structure": {"cell": {"a": 5.901, "c": 11.659}, "sites": [["Hg", "2a", 0, 0, 0], ["In", "2b", 0, 0, 0.5], ["In", "2c", 0, 0.5, 0.25], ["Se", "8g", 0.2179, 0.2714, 0.6406]], "relaxed_in": "rev-vdW-DF2", "starting_structure": "a measured one from the Crystallography Open Database", "before_relaxation": {"space_group": "I-4", "cell": {"a": 5.764, "c": 11.8}, "sites": [["Hg", "2a", 0, 0, 0], ["In", "2b", 0, 0, 0.5], ["In", "2c", 0, 0.5, 0.25], ["Se", "8g", 0.23, 0.27, 0.637]]}}, "measured": ["Measured at an unlisted temperature: a = 5.764 Å and c = 11.800 Å (Hahn et al., Zeitschrift für anorganische und allgemeine Chemie 279, 241, 1955; COD 1537377). The relaxed volume is 3.6% larger. In the measured cell, the relaxed fractional coordinates put every atom within 0.09 Å of its measured place."], "notes_on_the_results": {"notes": ["Relaxed HgIn₂Se₄: space group I-4, 7 atoms in the primitive cell, 29.00 Å³ per atom, 6.10 g/cm³", "Neighbours: Hg has 4 Se at 2.70 Å [HgSe₄ tetrahedron, angles 105 to 112°]. In1 has 4 Se at 2.63 Å [InSe₄ tetrahedron, angles 103 to 113°]. In2 has 4 Se at 2.64 Å [InSe₄ tetrahedron, angles 104 to 122°]. Se has 2 In at 2.63 and 2.64 Å and 1 Hg at 2.70 Å.", "Formation energy: −0.423 eV per atom, from β-Hg (space group I4/mmm; rev-vdW-DF2 puts this form 18 meV per atom lower than α-Hg), tetragonal In (space group I4/mmm) and trigonal Se (space group P3_121).", "Magnetism: no moments survive from a start with parallel spins.", "Band gap (rev-vdW-DF2): 0.44 eV, direct, at Γ."]}, "run_times": {"this_calculation": ["VASP, rev-vdW-DF2 single point, 3 runs (7 atoms): from 44 s (3×3×3 k-mesh, spin-polarised, light settings) to 59 s (5×5×5 k-mesh) on 16 vCPUs (AMD EPYC), summing to 2.5 min.", "The learned potential PET-OMat, finite-difference Hessian to precondition DFT's relaxation (7 atoms): 10 s on 4 vCPUs (AMD EPYC).", "VASP, rev-vdW-DF2 relaxation (7 atoms, 4×4×4 k-mesh, 4 steps): 2.7 min on 16 vCPUs (Intel Xeon).", "VASP, rev-vdW-DF2 single point with band energies (7 atoms, 5×5×5 k-mesh, bands at 100 k-points): 2.5 min on 16 vCPUs (Intel Xeon).", "Together these used 2.1 vCPU-hours."]}}